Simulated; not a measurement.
{"formula": "CrZr2S4", "space_group": "C2/m", "property": "band gap", "method": {"name": "HSE06, without phonons or spin–orbit coupling", "program": "dft", "known_error": "In our tests HSE06 left no gap in two magnets that are measured to have one of about 1 eV or more."}, "notes": ["The calculation keeps the crystal's symmetry, so it could miss a gap that needs orbitals or charges to order, or atoms to pair.", "The remaining notes are on the crystal's structure and ground state.", "Without a U, r²SCAN can turn an insulating sulfide or selenide with moments into a metal, as r²SCAN did GaV₄S₈ in our tests, though most such metals had no gap in HSE06 either.", "r²SCAN can give a metal moments that are too large, or that the real one lacks, and can choose the wrong order.", "r²SCAN puts the magnetic metals Cr, Fe and Co too low in energy beside many of their compounds, so this crystal's energy above the hull may be too high."], "values": {"band_gap_eV": 0.0}, "structure": {"cell": {"a": 13.616, "b": 3.583, "c": 6.215, "beta": 116.79}, "sites": [["Cr", "2a", 0, 0, 0], ["Zr", "4i", 0.2587, 0, 0.2553], ["S", "4i", 0.1198, 0, 0.7989], ["S", "4i", 0.3766, 0, 0.7178]], "relaxed_in": "r²SCAN", "starting_structure": "a calculated one from the Alexandria database"}, "ground_state": {"method": "r²SCAN", "program": "dft", "energy_above_hull_meV_per_atom": 8, "band_gap_eV": 0.0, "magnetic_order": "antiferromagnetic"}, "run_times": {"this_property": ["HSE06 single point with band energies (14 atoms, 70 k-points, bands at 10 k-points, spin-polarised): 14 min on 16 vCPUs (AMD EPYC).", "HSE06 single point with band energies (14 atoms, 70 k-points, bands at 10 k-points, spin-polarised): 6.8 min on 32 vCPUs (AMD EPYC).", "PBEsol+U single point, 2 runs (14 atoms, 8 k-points, spin-polarised): 7 to 10 s each on 4 vCPUs (AMD EPYC).", "PBEsol+U search for the lowest filling of the orbitals (14 atoms, 8 k-points, spin-polarised, light settings): 23 s on 4 vCPUs (AMD EPYC).", "Together these used 7.4 vCPU-hours."]}}